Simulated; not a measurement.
{"formula": "Rb2BaThO4", "space_group": "P2/m", "property": "band gap", "method": {"name": "HSE06, without phonons or spin–orbit coupling, but for the values that name the coupling", "program": "dft", "known_error": "In our tests on crystals other than halides to which it gave 4 to 6 eV, HSE06 missed 14 measured band gaps by 0.4 eV on average, nearly always too narrow, and 28 edges of absorption by as much, either way."}, "notes": ["The change that spin–orbit coupling makes to the gap is from HSE06 made self-consistent with it."], "structure": {"cell": {"a": 6.735, "b": 3.781, "c": 6.938, "beta": 109.7}, "sites": [["Rb", "1a", 0, 0, 0], ["Rb", "1e", 0.5, 0.5, 0], ["Ba", "1f", 0, 0.5, 0.5], ["Th", "1g", 0.5, 0, 0.5], ["O", "2m", 0.2772, 0, 0.683], ["O", "2n", 0.2985, 0.5, 0.3142]], "relaxed_in": "r²SCAN", "starting_structure": "a calculated one from the Alexandria database"}, "values": {"band_gap_eV": 4.08, "gap_type": "direct", "valence_top_at": "Γ", "conduction_bottom_at": "Γ", "least_direct_gap_eV": 4.08, "band_gap_with_spin_orbit_eV": 3.95, "least_direct_gap_with_spin_orbit_eV": 3.95}, "ground_state": {"method": "r²SCAN", "program": "dft", "energy_above_hull_meV_per_atom": 10, "band_gap_eV": 3.2, "band_gap_with_spin_orbit_eV": 3.08, "magnetic_order": "none"}, "run_times": {"this_property": ["HSE06 single point with band energies (8 atoms, 45 k-points, bands at 8 k-points): 12 s on 16 vCPUs (Intel Xeon).", "HSE06 single point (8 atoms, 45 k-points): 10 s on 16 vCPUs (Intel Xeon).", "HSE06+SOC single point (8 atoms, 45 k-points): 61 s on 16 vCPUs (Intel Xeon).", "Together these used 22 vCPU-minutes."]}}